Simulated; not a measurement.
{"step": "acac* → CH3CCHC(CH3)O* + O*", "abbreviations": {"acac": "acetylacetonate, C5H7O2"}, "face": "θ-CuAl₂(101)", "about": "Part of a network of reactions for the thermal atomic layer deposition of CuAl2 on itself. The slab was cut from the crystal at rev-vdW-DF2's lattice (a = 6.044, c = 4.870 Å), and is 6.3 Å thick, with its lowest 42% of atoms held and Al and Cu outermost. In rev-vdW-DF2 its surface energy is 20% above that of the lowest face that was tried, (001), at chemical potentials midway between those of the film's equilibria with its two neighbouring solids. In rev-vdW-DF2's tests of this slab with Cl, CO and an adatom, a finer k-mesh than the energies' moved an energy of adsorption by up to 0.03 eV (2.5%), a wider cell (where the site was the same) by 0.01 eV (1.1%), and more held layers by 0.11 eV (10.4%), where the percentages are of those energies' mean size. By rev-vdW-DF2's static energies this ending would take up more Al even at the film's Al-poor limit, so a lone fragment here binds to a face that would probably be partly covered. The film is taken to be this form of the crystal, though it may grow in another, or be amorphous.", "method": "Plane-wave PAW DFT in our DFT code. rev-vdW-DF2 made the structures and vibrations, from starts that learned potentials proposed, and r²SCAN+rVV10, optB88-vdW and RPBE are single points on those structures. optB88-vdW is close kin to rev-vdW-DF2, so their agreement shows little, and RPBE has no dispersion, so it binds large fragments too weakly. A star marks what is adsorbed. Each fragment is alone in its cell on a clean face, where a film that grows is crowded and rough. Energies are electronic, with no zero-point energy unless they say so. The slab is Al48Cu24, with its lowest 30 atoms held, in a cell of 1.41 nm² by 25 Å, with a dipole correction. Its k-mesh is 2×2 shifted for structures and 3×3 shifted for energies, which are extrapolated from a Gaussian smearing of 0.2 eV. Each energy had a search for lower electronic states. rev-vdW-DF2's also tested for a magnet, and the other methods have spin only where it found one. Wavenumbers are with the slab held still, so by the reduced mass the stretch of a bond to one of its atoms is too low, by up to about half where that atom is much the lighter. Reactants and products are each at their lowest found, and apart, from runs that aren't among those timed here. Atoms count as bonded within 1.22 times the sum of their covalent radii plus 0.1 Å, and hollows of different stacking aren't told apart.", "search": "The learned potential PET-MAD began 18 scans and 40 guesses with the bonds half made, and refined the lowest, which it also tried at 24 other places. Another learned potential climbed from 32 copies of the lowest tops. DFT tried 4 of the lowest paths, and a lower one may exist. Moves between sites and conformers are taken to be faster than the step. One calculator jumped between all these structures, which is the likely cause of any warning on its trajectory's energy.", "known_errors": ["Against 15 barriers of small molecules on Ru, Rh, Ir and NiAl, derived from measurements (three are those of functionals that match molecular beams, one of them RPBE), the mean absolute error was 0.41 eV (46% of the mean size) in rev-vdW-DF2, 0.50 (55%) in r²SCAN+rVV10, 0.35 (39%) in optB88-vdW and 0.16 (18%) in RPBE. On average rev-vdW-DF2 put the 7 from the gas 0.56 eV (77%) too low, the 5 splittings on the surface 0.29 eV (31%) too low and the 3 recombinations 0.28 eV (22%) too high. In rev-vdW-DF2, 29 differences between them of over 0.2 eV (0.87 on average) were 58% off, and 86% had the right sign. So rev-vdW-DF2 missed our pass mark (0.2 eV and 25%, with differences under 50% off and 85% right in sign). RPBE met it. Trends between faces are barely tested. No measured case had a halogen, a precursor or a large ligand, or was on Mo or a silicide.", "A random 162 steps were searched again on PET-MAD alone, about three times as hard and from another seed. In rev-vdW-DF2 its top was over 0.1 eV lower (about 14% of a typical barrier) in 24, and that much higher in 11. Only 10 of the lower ones were converged saddles that lead to the products, and those were at most 0.5 eV lower.", "As a test of the program alone, VASP made r²SCAN+rVV10 single points on the same structures for 1099 steps of smaller fragments without spin. Its barriers differed from our DFT code's by a mean 0.004 eV (0.6% of their mean size), and by at most 0.03."], "outcome": "The top is a saddle that was converged on DFT's forces, with a negative curvature along its mode. DFT relaxations from its two sides gave the structures before and after it. Those could stop at 0.05 eV/Å, so either may be a shelf and no true minimum.", "top_above_the_reactants_eV": {"rev-vdW-DF2": 0.41, "r²SCAN+rVV10": 0.46, "optB88-vdW": 0.36, "RPBE": 1.1, "range": "0.74 eV, 127% of their mean size (0.10 eV without RPBE)"}, "reaction_energy_eV": {"rev-vdW-DF2": -0.79, "r²SCAN+rVV10": -0.97, "optB88-vdW": -0.95, "RPBE": 0.22, "range": "1.19 eV, 162% of their mean size (0.18 eV without RPBE)", "signs": "differ, but only by RPBE's"}, "rates": {"about": "By transition-state theory, at kT/h over the highest in free energy of the top and the two sides, with no tunnelling, diffusion or count of equivalent paths. Where two fragments meet, a constant is per site, and is to be multiplied by both coverages. The adsorbate's atoms vibrate harmonically on a rigid slab, with imaginary modes and those under 50 cm⁻¹ raised to that, which understates the entropy of what is loosely bound.", "°C": [200, 300, 400], "forward": {"rev-vdW-DF2_zero_point_change_to_the_top_eV": -0.08, "rev-vdW-DF2_prefactor_over_the_top_at_300_°C_per_s": "1.6e+11", "log10_rate_constant_per_s": {"rev-vdW-DF2": [7.7, 8.3, 8.8], "r²SCAN+rVV10": [7.2, 7.9, 8.4], "optB88-vdW": [8.2, 8.8, 9.1], "RPBE": [0.3, 2.3, 3.6], "range": [7.9, 6.5, 5.5], "range_without_RPBE": [1.0, 0.9, 0.7]}}, "backward": {"rev-vdW-DF2_zero_point_change_to_the_top_eV": -0.01, "rev-vdW-DF2_prefactor_over_the_top_at_300_°C_per_s": "1.6e+13", "log10_rate_constant_per_s": {"rev-vdW-DF2": [0.5, 2.7, 4.3], "r²SCAN+rVV10": [-1.9, 0.7, 2.6], "optB88-vdW": [-0.7, 1.7, 3.5], "RPBE": [3.8, 5.5, 6.7], "range": [5.7, 4.8, 4.1], "range_without_RPBE": [2.4, 2.0, 1.7]}}}, "in_rev-vdW-DF2": {"apart": {"acac*": "O to 1 Al (×2)", "CH3CCHC(CH3)O*": "C to 1 Al and 1 Cu; C to 1 Cu; C to 1 Al; O to 2 Al", "O*": "O to 3 Al"}, "along_the_path": {"before": {"eV_against_the_top_on_the_structures_mesh": -0.28, "parting_C9–O14_Å": 1.5, "bonded": "O to 1 Al; C to 1 Cu; C to 1 Al; O to 2 Al"}, "top": {"eV_against_the_top_on_the_structures_mesh": 0.0, "parting_C9–O14_Å": 1.94, "bonded": "O to 1 Al; C to 1 Cu; C to 1 Al; O to 3 Al"}, "after": {"eV_against_the_top_on_the_structures_mesh": -1.22, "parting_C9–O14_Å": 3.12, "bonded": "O to 1 Al; C to 1 Al and 1 Cu; O to 3 Al"}}, "at_the_top": {"bonds_to_the_slab_Å": {"O6–Al(s)": [1.88], "C7–Cu(s)": [2.19], "C9–Al(s)": [2.05], "O14–Al(s)": [1.88, 1.9, 2.06]}, "own_bonds_Å": {"C1–C5": 1.49, "C5–O6": 1.32, "C5–C7": 1.42, "C7–C9": 1.45, "C9–C10": 1.5}, "bader_charge_e": -2.64, "bader_charges_e": {"C1": 0.02, "C5": 0.64, "O6": -1.32, "C7": -0.15, "C9": -0.38, "C10": 0.02, "O14": -1.59}, "work_function_eV": {"clean": 4.6, "with_it": 4.01}, "d_band_centre_of_the_bonded_atoms_when_clean_eV": -3.3, "largest_move_of_a_slab_atom_Å": 0.68, "wavenumbers_cm-1": "270i 91 110 146 164 176 204 244 258 277 291 354 442 460 499 530 567 619 841 892 921 958 987 995 1070 1160 1206 1336 1344 1348 1381 1396 1408 1413 1436 2876 2933 2935 2953 2989 2991 3042", "structure_Å": "C1 0.00 0.00 2.78; H2 0.95 0.37 2.37; H3 -0.16 0.51 3.75; H4 0.07 -1.08 2.96; C5 -1.13 0.35 1.87; O6 -1.16 1.58 1.40; C7 -2.22 -0.55 1.63; H8 -2.25 -1.46 2.24; C9 -3.41 0.18 1.26; C10 -4.53 0.14 2.25; H11 -4.82 -0.88 2.55; H12 -4.18 0.67 3.15; H13 -5.44 0.67 1.92; O14 -4.39 -0.59 -0.22; Al(s) -2.59 1.75 0.21; Cu(s) -1.24 -1.10 -0.25; Al(s) -3.33 -0.97 -1.75; Al(s) -5.59 0.80 -0.63; Al(s) -5.48 -2.32 -0.04"}}, "doubts": ["Some of these results are doubtful; see the notes after them."], "notes_on_the_results": {"doubts": ["CH3CCHC(CH3)O* moves an atom of the slab by 0.94 Å, so it doesn't simply lie on the face as that was cut."]}, "run_times": ["a search for a fragment's poses with the learned potential PET-MAD (86 atoms): 931 s on 16 vCPUs (Intel Xeon).", "a search for a step's saddles with the learned potential PET-MAD (86 atoms): 2,012 s on 16 vCPUs (AMD EPYC).", "rev-vdW-DF2 search for a saddle and its ends in our DFT code, with the learned potential PET-MAD choosing the steps, 2 runs (86 atoms): 504 to 1,964 s each on 16 vCPUs (AMD EPYC, Intel Xeon).", "rev-vdW-DF2 relaxation of a slab in our DFT code (72 atoms): 53 s on 16 vCPUs (Intel Xeon).", "rev-vdW-DF2 single point on a slab in our DFT code, with a search for lower electronic states, 3 runs (72 to 86 atoms): 18 to 726 s each on 16 vCPUs (AMD EPYC, Intel Xeon).", "r²SCAN+rVV10 single point on a slab in our DFT code, with a search for lower electronic states, 2 runs (72 to 86 atoms): 144 to 322 s each on 16 vCPUs (AMD EPYC, Intel Xeon).", "optB88-vdW single point on a slab in our DFT code, with a search for lower electronic states, 2 runs (72 to 86 atoms): 32 to 63 s each on 16 vCPUs (AMD EPYC, Intel Xeon).", "RPBE single point on a slab in our DFT code, with a search for lower electronic states, 2 runs (72 to 86 atoms): 27 to 51 s each on 16 vCPUs (AMD EPYC).", "searches for saddles and their ends with a learned potential, and not DFT (86 atoms): 12 s on one shared H100.", "rev-vdW-DF2 force constants of an adsorbate by finite differences in our DFT code, 3 runs (86 atoms): 332 to 479 s each on 16 vCPUs (AMD EPYC)."]}